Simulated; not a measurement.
{"series": "The size of Ti on a site of Al in metals", "what_changes": "the host", "about": "These values are gathered from the members' own records, and the series may have further members that aren't given here. A pair of members is compared in the methods that have both. The methods disagree on it if two put it in opposite orders, each by more than any stated margin, and it's otherwise too close to tell if one is within that margin. Signs are counted likewise. A percentage is null where the mean size is within the margin. Agreement between methods doesn't show that they're right.", "quantities": [{"quantity": "the relaxation volume, in Å³", "methods_and_checks": ["Plane-wave PAW DFT, from supercells' stresses, with each method on its own lattice. On about 4×4×4 k-points the main method (PBEsol, or RPBE in Fe, Co and Ni) missed 63 measured volumes of solutes and vacancies in elemental metals by just over 25% of their mean size on average, with every clear sign right, which narrowly fails a mark that was set beforehand. It was worst in iron and for both vacancies that were checked, whose contractions came out about twice the measured ones. No compound was checked. The series' departures from straight lines depend on the k-mesh, and are unsure."], "members": [{"member": "B2 NiAl", "PBEsol": 3.0, "r²SCAN": 3.4, "RPBE": 3.5}, {"member": "B2 RuAl", "PBEsol": 1.9, "r²SCAN": 2.3, "RPBE": 2.3}, {"member": "L1₂ Al3Sc", "PBEsol": 5.2, "r²SCAN": 6.0, "RPBE": 6.1}, {"member": "θ-phase CuAl2", "PBEsol": -0.7, "r²SCAN": 0.3, "RPBE": -0.4}], "agreement": {"margin": 0.7, "all methods": {"on_each_member's_sign": {"agree": 3, "disagree": 0, "too_close_to_tell": 1}, "on_each_pair's_order": {"agree": 6, "disagree": 0}}, "r²SCAN against PBEsol": {"on_each_member's_sign": {"agree": 3, "disagree": 0, "too_close_to_tell": 1}, "on_each_pair's_order": {"agree": 6, "disagree": 0}, "mean_difference": 0.65, "mean_absolute_difference_as_percent_of_the_mean_size": 24.1, "mean_absolute_difference_in_changes_between_members_as_percent_of_their_mean_size": 11.7}, "RPBE against PBEsol": {"on_each_member's_sign": {"agree": 3, "disagree": 0, "too_close_to_tell": 1}, "on_each_pair's_order": {"agree": 6, "disagree": 0}, "mean_difference": 0.525, "mean_absolute_difference_as_percent_of_the_mean_size": 19.4, "mean_absolute_difference_in_changes_between_members_as_percent_of_their_mean_size": 10.1}}}]}